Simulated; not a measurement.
{"formula": "Ca3Zn(SeO3)4", "space_group": "I4_1/a", "property": "refractive index and optical absorption", "method": {"name": "r²SCAN by independent particles, moved to HSE06's gap, without excitons, local fields, phonons or spin–orbit coupling", "program": "dft", "known_error": "In our tests on 54 crystals with direct gaps over 1.2 eV, it missed the refractive index measured below the gap by 3% on average, while Abbe numbers were about a quarter too high, and absorption near the edge was often only half the measured."}, "notes": ["The remaining notes are on the crystal's structure and ground state.", "The gap in r²SCAN is typically 20 to 30% too narrow, by our tests."], "values": {"refractive_index_at_long_wavelengths": 1.74, "electronic_permittivity": 3.02, "refractive_index_at_589_nm": 1.77, "refractive_index_at_589_nm_by_polarisation": {"across c": 1.77, "along c": 1.76}, "birefringence_at_long_wavelengths": 0.007, "birefringence_at_589_nm": 0.008, "abbe_number": 40, "onset_of_direct_absorption_at_1_per_μm_eV": 5.95, "onset_above_band_gap_eV": 0.15, "onset_of_direct_absorption_at_10_per_μm_eV": 6.03, "direct_absorption_at_589_nm_per_μm": 0, "efficiency_of_an_ideal_solar_cell_0.5_μm_thick_by_direct_absorption_percent": 0.0}, "structure": {"origin_choice": 2, "cell": {"a": 7.559, "c": 22.613}, "sites": [["Ca", "4a", 0, 0.25, 0.125], ["Ca", "8e", 0, 0.25, 0.3006], ["Zn", "4b", 0, 0.25, 0.625], ["Se", "16f", 0.1673, 0.0699, 0.4413], ["O", "16f", 0.0833, 0.4454, 0.8753], ["O", "16f", 0.0974, 0.0623, 0.6751], ["O", "16f", 0.129, 0.3959, 0.0306]], "relaxed_in": "r²SCAN", "starting_structure": "a guess, made by putting other elements into another crystal's structure, and relaxing or resizing it with learned potentials"}, "ground_state": {"method": "r²SCAN", "program": "dft", "energy_above_hull_meV_per_atom": 0, "magnetic_order": "none"}, "notes_on_the_results": {"notes": ["Every transition is moved up by 1.00 eV, which makes the least direct gap 5.80 eV, as in HSE06. That is also its band gap.", "The transition across r²SCAN's least direct gap, at Γ, is forbidden or nearly so: its Kane energy 2|p|²/m is under 0.01 eV. The first transition at that point whose mean Kane energy is 1 eV or more lies 0.23 eV higher.", "Some polarisation reaches 1 per μm at 5.93 eV, and at 6.04 eV all of them do, a spread of 0.11 eV. By axis, it is first reached at 5.93 eV across c and 6.04 eV along c.", "Up to 13 eV, the mean ε₂, smoothed by 0.1 eV, has peaks of 3.6 at 7.0 eV and 3.8 at 11.6 eV.", "The onsets share the error of HSE06's gap. In our tests on crystals other than halides to which it gave 4 to 6 eV, HSE06 missed 14 measured band gaps by 0.4 eV on average, nearly always too narrow, and 28 edges of absorption by as much, either way."]}, "run_times": {"this_property": ["HSE06 single point with band energies (40 atoms, 9 k-points, bands at 5 k-points): 36 s on 16 vCPUs (AMD EPYC).", "r²SCAN single point with independent-particle optics (40 atoms, 32 k-points, 340 bands, k·p interpolation between the k-points): 53 s on 16 vCPUs (AMD EPYC).", "r²SCAN single point with independent-particle optics (40 atoms, 32 k-points, 1 k-point for the optics, 111 empty bands): 25 s on 16 vCPUs (AMD EPYC).", "Together these used 30 vCPU-minutes."]}}